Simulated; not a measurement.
{"formula": "TaRhGa2", "space_group": "P4/mmm", "property": "relaxed structure and formation energy", "method": {"name": "r²SCAN", "program": "dft", "known_error": "On alloys and other crystals with few anions or none in our tests, it missed measured formation enthalpies by 0.05 eV per atom and volumes by 1.5% on average. Its competing phases and elements may have used any of our builds. Put on one zero, their energies agreed within 0.13 meV per atom in nine of ten, but about one magnetic run in fifty ended in another state."}, "notes": ["A learned potential took the relaxation's first steps, and DFT finished it. No distortion of lower symmetry was looked for, except any that an order of spins or orbitals brings, so the crystal may be unstable against one.", "The values with spin–orbit coupling rest on a further run, with no atom moved. All the others leave it out.", "The hull is built from a list of measured and predicted phases of these elements, in the same method. Most of those were relaxed by a learned potential and then loosely by DFT, which in a few left the potential's cell as it was.", "In our tests the cohesive energies of 22 transition metals missed by 0.4 eV per atom on average, and a compound carries its elements' errors in proportion.", "The states at the Fermi level are averaged over about 0.1 eV.", "The formation energy is relative to bcc Ta, fcc Rh and α-Ga.", "Our list of phases has no other structure of this formula, so none was compared."], "structure": {"cell": {"a": 2.951, "c": 6.83}, "sites": [["Ta", "1a", 0, 0, 0], ["Rh", "1b", 0, 0, 0.5], ["Ga", "2h", 0.5, 0.5, 0.2773]], "relaxed_in": "r²SCAN", "before_relaxation": {"source": "a calculated one from the Alexandria database", "space_group": "P4/mmm", "cell": {"a": 2.986, "c": 6.862}, "sites": [["Ta", "1a", 0, 0, 0], ["Rh", "1b", 0, 0, 0.5], ["Ga", "2h", 0.5, 0.5, 0.2764]]}}, "values": {"formation_energy_eV_per_atom": -0.44, "energy_above_hull_meV_per_atom": 104, "cohesive_energy_eV_per_atom": 5.21, "band_gap_eV": 0.0, "states_at_fermi_level_per_eV_per_atom": 0.32, "unenhanced_sommerfeld_coefficient_mJ_per_K2_per_mol_of_atoms": 0.76, "density_g_per_cm3": 11.82, "volume_Å3_per_atom": 14.87, "magnetic_order": "none", "formation_energy_with_spin_orbit_eV_per_atom": -0.439, "band_gap_with_spin_orbit_eV": 0.0, "states_at_fermi_level_with_spin_orbit_per_eV_per_atom": 0.32, "dimensions_of_bonding": 3, "is_polar": false, "nearest_neighbours_Å": {"Rh–Ga": 2.58, "Ta–Ga": 2.82}, "neighbours": {"Ta": "8 Ga at 2.82 Å, 4 Ta at 2.95 Å and 2 Rh at 3.41 Å", "Rh": "8 Ga at 2.58 Å, 4 Rh at 2.95 Å and 2 Ta at 3.41 Å", "Ga": "4 Rh at 2.58 Å, 4 Ta at 2.82 Å and 4 Ga at 2.95 Å"}, "lowest_mixture_of_other_formulas": [{"formula": "Ta3Ga2", "space_group": "P4/mbm", "share_of_atoms": 0.417, "formation_energy_eV_per_atom": -0.364, "structure_is_from": "the Materials Project"}, {"formula": "Rh3Ga5", "space_group": "P-1", "share_of_atoms": 0.333, "formation_energy_eV_per_atom": -0.633, "structure_is_from": "the Materials Project"}, {"formula": "RhGa", "space_group": "Pm-3m", "share_of_atoms": 0.25, "formation_energy_eV_per_atom": -0.727, "structure_is_from": "the Materials Project"}], "energy_above_that_mixture_meV_per_atom": 104}, "notes_on_the_results": {"notes": ["No lower state came from starting with parallel or opposed spins."]}, "run_times": {"relaxation_and_ground_state": ["The learned potential PET-MAD, first guess at the structure, which DFT may not use (4 atoms): 12 s on 4 vCPUs (AMD EPYC).", "r²SCAN single point, 9 runs: from 5 s (4 atoms, 144 k-points, spin-polarised) to 23 s (8 atoms, 288 k-points, spin-polarised, light settings) on 4 vCPUs, summing to 1.7 min.", "r²SCAN relaxation (4 atoms, 648 k-points, 5 steps): 7 s on 4 vCPUs (AMD EPYC).", "r²SCAN relaxation (4 atoms, 3,388 k-points, 4 steps): 9 s on 16 vCPUs (Intel Xeon).", "r²SCAN single point with band energies (4 atoms, 726 k-points, bands at 325 k-points): 11 s on 4 vCPUs (Intel Xeon).", "r²SCAN single point with density of states (4 atoms, 2,744 k-points): 20 s on 4 vCPUs (Intel Xeon).", "r²SCAN+SOC single point with density of states (4 atoms, 2,744 k-points): 23 s on 16 vCPUs (Intel Xeon).", "Together these used 19 vCPU-minutes."]}}